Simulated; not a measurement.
{"formula": "Sc3P2S", "space_group": "Immm", "property": "orbital make-up of the electronic states", "method": {"name": "r²SCAN, with Löwdin's projections of the states", "program": "our DFT code", "known_error": "In our tests on 61 crystals, our DFT code and VASP agreed within 0.05 eV on a centre and 1 point on a share nine times in ten, but another choice of orbitals often changes a share by 10 to 60% of itself, and typically moves a centre by 0.1 eV, or by 0.3 for an early metal's d and 0.7 for a metal's p."}, "notes": ["Our DFT code projects the states on free atoms' orbitals, made orthogonal by Löwdin's method, and our own script averages over energy, so counts and shares are approximate.", "A shell's centre is the mean energy of the middle 80% of its filled states, over all its element's atoms, and its marks are the means around their 10% and 90% points. Its count includes its share of the bonds, so a formally empty shell has one too.", "Energies are from the Fermi level, and states are counted down to −17 eV. A shell may have gaps between its marks, so its centre is a mean and needn't be a level. Weight in a distant band can pull a mark far out, and the centre too.", "Densities of states are of both spins, and are converged to about 5%, except beside narrow peaks and in dips. Those at the Fermi level are averaged over about 0.1 eV, so beside a steep edge they take in its tail.", "The rest of the states lies in shells that aren't named, such as most elements' outer s, or in no orbital, as between the atoms. Most metals' empty p shells aren't projected on, so their neighbours' counts and shares take in part of that weight.", "The d shell of Sc is wide enough to take in part of the neighbours' states, so its weight in the filled states and at the Fermi level can be too high."], "values": {"filled_shells": {"Sc 3d": {"electrons_per_atom": 1.8, "centre_eV": -3.49, "lower_mark_eV": null, "upper_mark_eV": -0.8}, "P 3p": {"electrons_per_atom": 4.1, "centre_eV": -3.37, "lower_mark_eV": -5.1, "upper_mark_eV": -2.2}, "S 3p": {"electrons_per_atom": 4.8, "centre_eV": -5.09, "lower_mark_eV": -6.0, "upper_mark_eV": -3.4}}, "states_at_the_fermi_level_per_eV_per_atom": 0.27, "mean_states_per_eV_per_atom_in_ranges_from_the_fermi_level": {"−1.5 to 0 eV": 0.12, "−0.3 to 0 eV": 0.22, "0 to 0.3 eV": 0.32, "0 to 1.5 eV": 0.61}, "shares_at_the_fermi_level_percent": {"Sc 3d": 82, "P 3p": 8, "S 3p": 3, "the rest": 7}, "states_at_the_fermi_level_per_eV_per_atom_of_its_element": {"Sc 3d": 0.44, "P 3p": 0.066, "S 3p": 0.05}}, "structure": {"cell": {"a": 3.736, "b": 5.281, "c": 11.208}, "sites": [["Sc", "2a", 0, 0, 0], ["Sc", "4i", 0, 0, 0.3288], ["P", "4j", 0.5, 0, 0.1656], ["S", "2d", 0.5, 0, 0.5]], "relaxed_in": "r²SCAN", "starting_structure": "a calculated one from the Open Quantum Materials Database"}, "ground_state": {"method": "r²SCAN", "program": "our DFT code", "energy_above_hull_meV_per_atom": 0, "magnetic_order": "none"}, "notes_on_the_results": {"notes": ["Part of Sc 3d lies far down, among the s bands, which pull its lower mark down to −8.5 eV, so that isn't given as a value.", "Within 1.5 eV of the Fermi level the density of states, per eV and atom and averaged over about 0.1 eV, is highest (1.13) at the upper end of that range. Within 1.5 eV of the Fermi level it is lowest (0.059) at −1.35 eV."]}, "run_times": {"this_property": ["Our DFT code, r²SCAN single point with density of states (6 atoms, 10×10×10 k-mesh, 19×19×19 k-mesh for the density of states): 23 s on 16 vCPUs (AMD EPYC)."]}}